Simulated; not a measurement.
{"formula": "La2O2(CO3)", "space_group": "Cmcm", "property": "spin–orbit splittings at the band edges", "method": {"name": "r²SCAN with spin–orbit coupling", "program": "dft", "known_error": "In our tests on 11 semiconductors with no atom heavier than tellurium, r²SCAN's split-off energies were typically 5% under the measured ones (in Carrier and Wei, arXiv:cond-mat/0403409), while its gaps are usually too narrow, and its spin splittings have had only one test against measurement (Sakano et al., arXiv:1205.3005)."}, "notes": ["The bands, and so the gap, were made self-consistent with spin–orbit coupling, with no atom moved.", "The crystal has an inversion, which with time reversal keeps every level twofold, so no band's spins are split.", "Coordinates of k are in the reciprocal axes of the conventional cell.", "The remaining notes are on the crystal's structure and ground state.", "The gap in r²SCAN is typically 20 to 30% too narrow, by our tests."], "structure": {"cell": {"a": 4.017, "b": 7.178, "c": 15.992}, "sites": [["La", "8f", 0, 0.1657, 0.0953], ["C", "4c", 0, 0.4273, 0.25], ["O", "4c", 0, 0.2497, 0.25], ["O", "8f", 0, 0.1652, 0.5569], ["O", "8f", 0, 0.4872, 0.679]], "relaxed_in": "r²SCAN", "starting_structure": "a guess, made by putting other elements into another crystal's structure, and relaxing or resizing it with learned potentials"}, "values": {"r²SCAN_gap_without_the_coupling_eV": 4.31, "r²SCAN_gap_with_the_coupling_eV": 4.31, "valence_top_at": "near k = (0.29, 0.99, 0)", "conduction_bottom_at": "near k = (0.31, 0.98, 0)", "valence_spin_splitting_meV": 0, "valence_spin_splitting_coefficient_α_eV_Å": 0, "conduction_spin_splitting_meV": 0, "conduction_spin_splitting_coefficient_α_eV_Å": 0}, "ground_state": {"method": "r²SCAN", "program": "dft", "energy_above_hull_meV_per_atom": 22, "magnetic_order": "none"}, "notes_on_the_results": {"notes": ["Without the coupling, neither edge is a threefold level that lies clear of the other bands, so no split-off energy is given.", "The remaining notes are on the crystal's structure and ground state.", "The crystal lies 22 meV per atom above another structure of this formula, one from the Materials Project in space group C2/c."]}, "run_times": {"this_property": ["r²SCAN+SOC single point with band energies (16 atoms, 48 k-points, with a search for the band edges over many further k-points): 14 s on 16 vCPUs (AMD EPYC)."]}}